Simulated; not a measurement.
{"material": "amorphous Si₆₄B₂₆La₁₀ oxide", "family": "silicate glasses and oxynitrides", "design": {"base": "Si", "second": "La", "second_percent": 10, "third": "B", "third_percent": 26, "fourth": null, "fourth_percent": 0, "nitrogen": 0}, "nominal_atomic_percent": {"B": 9.22, "La": 3.55, "O": 64.54, "Si": 22.7}, "method": "One cell of this glass, which learned potentials quenched from the melt and DFT then relaxed. One cell's values scatter about the glass's. Springs kept the hot anions from pairing. So fast a quench leaves more disorder than a real glass has, and the composition may really crystallise or unmix. VASP then calculated the cells in r²SCAN+rVV10 at one k-point, without spin. A cell counts as relaxed if no force is over 0.15 eV/Å. A learned potential proposes how the ions follow a strain or a field, and directions in which it slides are pinned. That can leave one cell's modulus a fifth too high. The moduli are Voigt's averages, an upper bound. Neighbours are counted within 1.32 times the cation's usual distance to its three nearest anions, and their means are over the cations. The mean bond length averages each kind of bond's median. The formation energy is from the elements' crystals and molecules, whose runs had their own cutoff and k-meshes, with no correction. The electrons' responses are plain r²SCAN's. The spectrum is of independent electrons on a finer mesh, with the empty bands raised by HSE06's shift. Tauc's line is fitted where α is 30,000 to 200,000 per cm, and no gap is given where it ends well below the cells' lowest transitions. The index is at 633 nm, from ε∞ in a finite field, with that spectrum's dispersion.", "check_against_measurements": {"summary": "Against measurements on dense films and bulk glasses of oxides and oxynitrides, this method's mean error, and its root-mean-square error in a change, were: density 1% low and 5% (45 cases); Young's modulus 18% low and 21% (29 cases); index 1% high and 3% (34 cases); dielectric constant κ 3% low and 37% (76 cases); Tauc gap 13% low and 23% (31 cases, and 1 with no value). Over amorphous materials of all sorts, they were 1% high and 2% for 50 bond lengths, and 1% high and 13% for 53 coordination numbers. No formation energy or thermal conductivity was compared.", "properties": {"density": {"bar": "met", "least_change_taken_as_resolved": "12%"}, "Young's modulus": {"bar": "missed, with an error in a change of 21% (23% among films), against a bar of 11% and 64% for predicting no change", "least_change_taken_as_resolved": "26%"}, "refractive index": {"bar": "missed, with an error in a change of 4.1% among films, against a bar of 3.5% and 19% for predicting no change", "least_change_taken_as_resolved": "7%"}, "dielectric constant κ": {"bar": "missed, with an error in a change of 37% (45% among films), against a bar of 15% and 90% for predicting no change", "least_change_taken_as_resolved": "45%"}, "Tauc gap": {"bar": "missed, with an error in a change of 23%, against a bar of 9% and 39% for predicting no change", "least_change_taken_as_resolved": "26%"}, "mean bond length": {"bar": "missed, with an error in a change of 2.7% among films, against a bar of 2% and 22% for predicting no change", "least_change_taken_as_resolved": "4%"}, "mean coordination number": {"bar": "missed, with an error in a change of 13% (15% among films), against a bar of 10% and 69% for predicting no change", "least_change_taken_as_resolved": "17%"}}}, "atoms_in_the_cell": {"B": 9, "La": 3, "O": 62, "Si": 22}, "density_g_per_cm3": 2.602, "youngs_modulus_gpa": 51.313, "mean_coordination": 3.971, "mean_bond_length_angstrom": 1.697, "formation_energy_ev_per_atom": -2.928, "bulk_modulus_gpa": 23.274, "shear_modulus_gpa": 22.654, "failures": [], "structure_from_the_learned_potential": {"cubic_cell_side_angstrom": 11.171, "positions_angstrom": {"B": [[3.268, 10.707, 5.733], [10.097, 4.581, 2.247], [6.084, 8.754, 4.915], [10.755, 7.004, 1.443], [2.592, 0.129, 8.901], [5.425, 10.092, 6.794], [7.457, 2.509, 4.337], [10.056, 7.621, 10.345], [6.47, 4.08, 8.685]], "La": [[8.762, 1.513, 7.047], [3.604, 5.557, 8.306], [5.257, 9.079, 0.071]], "O": [[7.121, 3.445, 5.417], [10.914, 8.591, 7.302], [9.709, 1.106, 2.284], [3.254, 2.341, 11.121], [8.376, 7.156, 3.192], [1.631, 1.059, 8.68], [10.595, 3.52, 2.892], [4.842, 10.96, 3.081], [3.849, 0.53, 9.243], [6.461, 5.496, 2.666], [2.289, 0.415, 3.096], [7.185, 0.185, 2.188], [7.316, 3.005, 3.0], [2.02, 5.159, 3.726], [1.94, 8.592, 11.045], [6.315, 7.938, 1.628], [8.933, 2.179, 4.584], [8.213, 1.822, 0.251], [7.841, 6.136, 5.564], [2.561, 2.723, 4.422], [9.633, 10.766, 6.331], [0.683, 2.66, 10.544], [11.093, 5.673, 2.005], [8.866, 4.789, 1.8], [9.901, 7.04, 0.426], [1.853, 4.023, 1.268], [8.325, 8.748, 7.497], [3.961, 7.881, 9.522], [9.331, 4.237, 6.561], [4.079, 10.98, 0.514], [2.414, 6.598, 1.565], [0.154, 5.958, 7.106], [1.624, 7.416, 8.644], [3.298, 9.773, 4.723], [2.915, 9.109, 2.247], [2.273, 9.958, 8.825], [10.319, 6.787, 9.31], [0.62, 3.934, 5.585], [5.741, 1.58, 10.702], [2.292, 0.493, 5.734], [6.823, 8.985, 9.683], [2.387, 4.587, 9.87], [4.263, 10.791, 6.665], [3.069, 4.785, 6.185], [5.969, 7.588, 4.235], [5.573, 8.862, 6.185], [10.389, 2.091, 8.353], [10.075, 8.942, 10.107], [5.265, 4.292, 9.172], [6.94, 4.813, 7.606], [8.864, 10.507, 0.524], [7.341, 3.116, 9.246], [6.685, 1.28, 4.545], [6.435, 10.631, 7.563], [9.42, 8.346, 5.199], [6.711, 3.887, 0.584], [10.856, 0.269, 10.227], [8.558, 10.861, 9.047], [0.219, 1.445, 4.3], [0.355, 8.035, 1.891], [6.756, 9.837, 4.378], [10.235, 5.886, 4.705]], "Si": [[6.953, 2.616, 10.769], [8.472, 0.66, 1.354], [9.588, 9.203, 6.562], [8.965, 6.913, 4.67], [10.133, 2.049, 3.512], [1.686, 5.294, 2.185], [4.193, 1.089, 10.749], [7.3, 4.277, 2.037], [0.113, 7.235, 8.07], [2.074, 3.424, 10.911], [2.497, 8.515, 9.501], [2.163, 4.172, 5.05], [3.347, 10.369, 3.192], [7.761, 4.671, 6.239], [1.927, 8.144, 1.415], [6.749, 7.089, 2.874], [0.275, 1.565, 9.414], [7.478, 9.719, 8.468], [6.373, 0.027, 3.576], [9.599, 10.471, 10.271], [10.675, 4.983, 6.007], [1.818, 1.291, 4.388]]}}, "structure_relaxed_by_dft": {"cubic_cell_side_angstrom": 11.067, "positions_angstrom": {"B": [[3.366, 10.647, 5.501], [9.981, 4.603, 2.23], [5.756, 8.615, 4.883], [10.648, 6.976, 1.275], [2.616, 0.003, 8.913], [5.294, 9.86, 6.845], [7.471, 2.535, 4.379], [9.953, 7.505, 10.101], [6.337, 3.855, 8.663]], "La": [[8.699, 1.532, 6.97], [3.691, 5.461, 8.212], [5.176, 8.962, 10.952]], "O": [[7.028, 3.443, 5.453], [10.831, 8.661, 7.171], [9.679, 1.09, 2.338], [3.206, 2.293, 0.043], [7.999, 7.167, 3.16], [1.869, 1.109, 8.692], [10.57, 3.524, 2.76], [4.898, 0.362, 3.175], [3.796, 0.086, 9.636], [6.223, 5.386, 2.607], [2.281, 0.593, 2.908], [7.267, 0.012, 2.284], [7.176, 2.944, 3.038], [1.921, 5.246, 3.737], [2.166, 8.557, 10.847], [5.922, 7.803, 1.546], [8.97, 2.423, 4.576], [8.171, 1.663, 0.282], [7.608, 6.157, 5.6], [2.572, 2.803, 4.363], [9.411, 10.692, 6.121], [0.699, 2.697, 10.411], [10.965, 5.699, 1.942], [8.712, 4.786, 1.872], [9.775, 6.893, 0.266], [1.85, 4.018, 1.315], [8.248, 8.621, 7.347], [3.982, 7.822, 9.171], [9.182, 4.317, 6.629], [3.949, 10.906, 1.042], [2.392, 6.592, 1.527], [0.097, 6.097, 6.729], [1.558, 7.283, 8.509], [3.553, 9.884, 4.396], [2.869, 9.102, 2.218], [2.184, 9.82, 8.547], [10.101, 6.722, 9.0], [0.529, 3.914, 5.488], [5.679, 1.36, 10.819], [2.346, 0.495, 5.572], [7.006, 8.682, 9.727], [2.442, 4.609, 9.849], [4.215, 10.649, 6.606], [2.975, 4.797, 6.173], [5.575, 7.475, 4.157], [5.417, 8.636, 6.218], [10.47, 2.035, 8.136], [10.201, 8.826, 9.958], [5.119, 3.937, 9.148], [6.762, 4.738, 7.666], [8.994, 10.321, 0.557], [7.243, 2.88, 9.172], [6.944, 1.203, 4.685], [6.247, 10.32, 7.738], [9.358, 8.207, 5.069], [6.653, 3.747, 0.585], [10.884, 0.27, 10.065], [8.545, 10.677, 8.975], [0.272, 1.48, 4.296], [0.337, 8.048, 1.623], [6.475, 9.688, 4.384], [9.858, 5.692, 4.486]], "Si": [[6.887, 2.431, 10.734], [8.5, 0.532, 1.408], [9.476, 9.137, 6.388], [8.689, 6.847, 4.574], [10.123, 2.111, 3.49], [1.65, 5.321, 2.18], [4.106, 0.999, 10.982], [7.165, 4.203, 2.053], [0.072, 7.235, 7.84], [2.076, 3.441, 10.86], [2.482, 8.398, 9.25], [2.086, 4.203, 5.01], [3.505, 10.585, 2.775], [7.603, 4.691, 6.291], [1.961, 8.153, 1.339], [6.391, 6.993, 2.825], [0.409, 1.574, 9.272], [7.474, 9.491, 8.455], [6.393, 0.073, 3.658], [9.657, 10.329, 10.159], [10.46, 4.967, 5.841], [1.873, 1.345, 4.277]]}}, "run_times": ["melt and quench on the learned potential PET-MAD-S 1.6 (with VASP's single points, to correct its pressure), 6 runs (96 to 104 atoms): 2,774 to 7,612 s each on 4 vCPUs (AMD EPYC, Intel Xeon).", "r²SCAN+rVV10 relaxation in VASP, 6 runs (96 to 104 atoms): 326 to 868 s each on 16 vCPUs (AMD EPYC, Intel Xeon).", "r²SCAN response to a field in VASP, 4 runs (99 to 104 atoms): 1,228 to 2,639 s each on 16 vCPUs (AMD EPYC, Intel Xeon).", "r²SCAN+rVV10 force constants in VASP, 4 runs (99 to 104 atoms): 449 to 917 s each on 16 vCPUs (AMD EPYC, Intel Xeon).", "r²SCAN+rVV10 elastic constants in VASP, 6 runs (96 to 104 atoms): 821 to 1,346 s each on 16 vCPUs (AMD EPYC, Intel Xeon).", "HSE06 levels in VASP, 4 runs (99 to 104 atoms): 181 to 268 s each on 16 vCPUs (AMD EPYC, Intel Xeon).", "r²SCAN optical spectrum in VASP, 4 runs (99 to 104 atoms): 671 to 1,285 s each on 16 vCPUs (AMD EPYC)."]}